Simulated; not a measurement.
{"formula": "Ba3Tm2ReO9", "space_group": "P-3m1", "property": "relaxed structure and formation energy", "method": {"name": "r²SCAN", "program": "our DFT code", "known_error": "On compounds of trivalent lanthanides with 4f in the core in our tests, it missed measured volumes by 1.5% and five formation enthalpies by 0.1 eV per atom on average. Its competing phases and elements may have used any of our builds. Put on one zero, their energies agreed within 0.13 meV per atom in nine of ten, but about one magnetic run in fifty ended in another state."}, "notes": ["A learned potential took the relaxation's first steps, and DFT finished it. No distortion of lower symmetry was looked for, except any that an order of spins or orbitals brings, so the crystal may be unstable against one.", "The values with spin–orbit coupling rest on a further run, with no atom moved and the spins started along c. All the others leave it out. In our tests on six compounds, our DFT code and VASP differed by 0.01 eV per atom on average in the coupling's effect on the formation energy. The coupling's change in the states at the Fermi level is from a coarse mesh of k-points, which in our tests left it up to 0.06 per eV per atom off.", "The hull is built from a list of measured and predicted phases of these elements, in the same method. Most of those were relaxed by a learned potential and then loosely by DFT, which in a few left the potential's cell as it was.", "A label such as Ba1 counts that element's sites, in the structure's order.", "The formation energy is relative to bcc Ba, hcp Tm (taken without spin, though weak 5d moments would lower that metal by about 25 meV per atom in r²SCAN with 4f frozen), hcp Re and O₂ molecules.", "Our list of phases has no other structure of this formula, so none was compared.", "Tm is calculated as trivalent, with its 4f electrons held in the core, so their moment and levels are left out. Its PAW file is pslibrary's, regenerated with an added f projector that was set by agreement with VASP.", "Holding 4f in the core leaves false steps in formation energy from one lanthanide to the next. In our tests against measurement, and relative to La₂O₃, the sesquioxides in plain r²SCAN are bound too weakly by 0.4 eV for each Pr, 0.25 for Nd and 0.1 for Sm, and too strongly by up to 0.1 for Tb to Er and 0.2 for Tm. Gd's and Lu's, with 4f in the valence, are 0.15 and 0.2 too weak on that scale. The steps are smaller in alloys. The energy above the hull mostly cancels these steps. A frozen 4f shell overstates the lanthanides' contraction.", "Without a U, r²SCAN can turn an insulating oxide or halide with moments into a metal.", "Its values with spin–orbit coupling are our DFT code's without it, plus the changes that VASP finds in r²SCAN, since our DFT code can't add it with our PAW files that hold 4f electrons in the core.", "The magnetic orders were compared without spin–orbit coupling, which is strong on Re, and can change which is lowest.", "r²SCAN can give a metal moments that are too large, or that the real one lacks, and can choose the wrong order."], "caution": "Some of these results are doubtful; see the notes after them.", "structure": {"cell": {"a": 5.973, "c": 7.269}, "sites": [["Ba", "1a", 0, 0, 0], ["Ba", "2d", "1/3", "2/3", 0.3178], ["Tm", "2d", "1/3", "2/3", 0.8308], ["Re", "1b", 0, 0, 0.5], ["O", "3e", 0.5, 0, 0], ["O", "6i", 0.1537, 0.8463, 0.6486]], "relaxed_in": "r²SCAN", "before_relaxation": {"source": "a guess, made by putting other elements into another crystal's structure, and relaxing or resizing it with learned potentials", "space_group": "P-3m1", "cell": {"a": 5.976, "c": 7.311}, "sites": [["Ba", "1a", 0, 0, 0], ["Ba", "2d", "1/3", "2/3", 0.3182], ["Tm", "2d", "1/3", "2/3", 0.8318], ["Re", "1b", 0, 0, 0.5], ["O", "3e", 0.5, 0, 0], ["O", "6i", 0.1532, 0.8468, 0.6506]]}}, "values": {"formation_energy_eV_per_atom": -3.137, "energy_above_hull_meV_per_atom": 0, "band_gap_eV": 0.0, "states_at_fermi_level_per_eV_per_atom": 0.13, "unenhanced_sommerfeld_coefficient_mJ_per_K2_per_mol_of_atoms": 0.31, "density_g_per_cm3": 7.98, "volume_Å3_per_atom": 14.97, "magnetic_order_without_4f_moments": "ferromagnetic", "kind_of_order_is_decided_in_this_method": false, "net_moment_without_4f_moments_μB_per_formula_unit": 1.0, "formation_energy_with_spin_orbit_eV_per_atom": -3.125, "band_gap_with_spin_orbit_eV": 0.0, "states_at_fermi_level_with_spin_orbit_per_eV_per_atom": 0.14, "dimensions_of_bonding": 3, "is_polar": false, "nearest_neighbours_Å": {"Re–O": 1.92, "Tm–O": 2.12, "Ba–O": 2.88}, "neighbours": {"Ba1": "12 O (6 at 2.99 and 6 at 3.01 Å) [BaO₁₂ cuboctahedron]", "Ba2": "12 O (3 at 2.88, 6 at 3.00 and 3 at 3.04 Å) [BaO₁₂ cuboctahedron]", "Tm": "6 O (3 at 2.12 and 3 at 2.28 Å) [TmO₆ octahedron]", "Re": "6 O at 1.92 Å [ReO₆ octahedron]", "O1": "2 Tm at 2.12 Å (180° apart) and 4 Ba (2 at 2.88 and 2 at 2.99 Å)", "O2": "1 Re at 1.92 Å, 1 Tm at 2.28 Å and 4 Ba (2 at 3.00, 1 at 3.01 and 1 at 3.04 Å)"}, "shortest_distances_of_other_pairs_Å": {"Ba–Tm": 3.54, "Ba–Re": 3.63}, "lowest_mixture_of_other_formulas": [{"formula": "Ba11Re4O24", "space_group": "I4_1/a", "share_of_atoms": 0.433, "formation_energy_eV_per_atom": -2.668, "structure_is_by_analogy": true}, {"formula": "BaTm2O4", "space_group": "Pnma", "share_of_atoms": 0.233, "formation_energy_eV_per_atom": -3.683, "structure_is_from": "the Materials Project"}, {"formula": "Ba2TmReO6", "space_group": "Fm-3m", "share_of_atoms": 0.222, "formation_energy_eV_per_atom": -2.973, "structure_is_from": "the Materials Project"}, {"formula": "Tm2O3", "space_group": "Ia-3", "share_of_atoms": 0.111, "formation_energy_eV_per_atom": -4.015, "structure_is_from": "the Materials Project"}], "energy_above_that_mixture_meV_per_atom": -15}, "notes_on_the_results": {"notes": ["The states at the Fermi level are averaged over about 0.1 eV. Its bands overlap so little that this average may be what gives it most of them, so they and the Sommerfeld coefficient are only rough.", "Another state ties with parallel spins, which are shown by convention.", "Through its 12 O, Ba1 shares faces with 6 Ba, 6 Tm and 2 Re, and corners with 12 Ba. Through its 12 O, Ba2 shares faces with 6 Ba, 5 Tm and 3 Re, and corners with 12 Ba. Through its 6 O, Tm shares faces with 8 Ba, and corners with 3 Tm (Tm–O–Tm 180°) and 3 Re. Through its 6 O, Re shares faces with 8 Ba, and corners with 6 Tm.", "The relaxed crystal is itself among the listed phases, one built by analogy with a form of Ba₃Lu₂MoO₉.", "The magnetic order is undecided, since the lowest states are too close to rank with confidence.", "The Re ions lie on a symmetry axis and, by a rough count from the net moment, may have their d level partly filled. Uniform strains that split it led to no clearly lower state, but no run started from a Jahn–Teller distortion that alternates from ion to ion. So r²SCAN could have missed a gap that needs such a distortion, or an order of the orbitals or charges.", "Any gap is under 0.05 eV, as the valence and conduction bands touch or nearly do.", "In VASP's r²SCAN it has no gap with spin–orbit coupling, as the valence and conduction bands, of both spins together, touch. Without it there is none, as they touch."]}, "run_times": {"relaxation_and_ground_state": ["The learned potential PET-OMat, first guess at the structure, which DFT may not use (15 atoms): 13 s on 4 vCPUs (Intel Xeon).", "Our DFT code, r²SCAN single point, 7 runs (15 atoms): from 12 s (100 k-points, light settings) to 41 s (72 k-points, spin-polarised, light settings) on 4 vCPUs (Intel Xeon), summing to 3.4 min.", "Our DFT code, r²SCAN single point, 7 runs (spin-polarised): from 12 s (30 atoms, 72 k-points, light settings) to 54 s (60 atoms, 36 k-points, light settings) on 16 vCPUs, summing to 2.9 min.", "Our DFT code, r²SCAN relaxation (15 atoms, 240 k-points, spin-polarised, 9 steps): 37 s on 16 vCPUs (Intel Xeon).", "Our DFT code, r²SCAN single point with band energies, 4 runs (15 atoms, 486 k-points, spin-polarised): from 11 s (bands at 6 k-points) to 67 s (bands at 396 k-points) on 16 vCPUs, summing to 2.5 min."]}}